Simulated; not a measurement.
{"film": "amorphous InGaZnO₄ (cooled at 3 K/ps)", "defect": "one F in place of an O", "series": "F atoms in place of O in amorphous InGaZnO₄ (cooled at 3 K/ps), from site to site", "method": "Plane-wave PAW DFT in our DFT code, at the one k-point (¼, ¼, ¼) and at the film's own fixed lattice. r²SCAN found the structures, with the middle of a smooth cutoff at 330 eV in the searches and then at 540 eV. HSE06, DD-PBE0 and HISS are single points at those structures, at 510 eV. DD-PBE0 has 1/ε∞ = 0.275 of exact exchange, by the film's calculated ε∞, and HISS is a double range-separated hybrid. An even number of electrons was relaxed without spin, and then tested for a lower magnetic state in r²SCAN, but not in the hybrids. \"HSE06, relaxed\" is no single point, but has each structure converged again in HSE06. At each charge DFT relaxed starting structures about the site. Where a first round of those gave a form of the wanted sort, with an even number of electrons, a learned potential proposed more. The lowest form of that sort was taken, which needn't be the lowest in the cell. Where hops were searched, it then settled, step by step, into any lower minimum that it reaches with its charge kept, either over less than 0.2 eV or, if that minimum is no hop away, by a way no higher than its lowest hop. The film wasn't annealed about it. At +1 it's the ion F⁻ at the chosen O's site, or within 2.5 Å of it. At −1, r²SCAN searched for a form that traps two further electrons on metals, of which one lies within 4.2 Å of that site or of the ion. Where there is none, or the level (+1/−1) lies over the conduction edge, it's a shallow donor as far as this search shows, and any such trap is at most metastable. Its starts had the ion at or beside its site, so that form and level are for an ion that has had no time to diffuse away. Parting into a neutral vacancy and a distant ion is often lower, and is estimated apart, where both were calculated. That adds the vacancy's formation energy to that of the added ion that is its cell's lowest in r²SCAN, with no interaction or barrier. Charge 0 wasn't searched, since all three traps of one electron that we tested gave it to the band in a larger cell. A formation energy has the Fermi level at the same method's conduction edge, counts F from ½F₂ and O from ½O₂ at rest, and has Kumagai and Oba's correction for a charge's images. A level (q/q′) is the Fermi level at which those charges' lowest forms tie. Unless they say otherwise, levels are counted from the same method's conduction edge in the perfect cell, with its atoms at rest, so a positive one is in the band. The valence edge is that cell's highest filled level, and a level under it means that the holes would rather be in the band. Two charges' forms may lie at different places, and what is calculated from both then includes the energy of that move. The edges are from a 2×2×2 mesh through Γ. Electrons that spread over more than a quarter of the atoms are the band's, and give no value. Atoms' charges and spins, lengths and harmonic wavenumbers are r²SCAN's, the last with all but the defect's own atoms held. A free energy adds the ideal gases, those atoms' modes and an O₂'s spin states, less the chosen O's three modes for each O of the film that those atoms include or replace, and no other change in the film's vibrations or edges. To see whether the glass itself had relaxed, each of r²SCAN's forms was undone and relaxed, which can miss a gain. A form one hop away wasn't, and may include one. It's the end of a hop that was recorded, and others may end lower. In, Ga and Zn count as bonded to O, F or N within 2.65, 2.35 and 2.5 Å, and to Cl within 0.35 more. Two anions are bonded within 2.1 Å, or 2.3 with Cl. A metal's count of O leaves out an added O₂. Its bond to O is broken or made if it passes that length by 0.15 Å on both sides. Coordinates are in Å from the middle of the defect's anions, or from the O that has most of a lone hole, as are a form's distances to the chosen site and to other forms. The film's change leaves out any atom that is added or taken out, with its bonds.", "film's_making": "The film is modelled by 8 cubic, periodic and stoichiometric cells of 168 atoms, with no surface and no hydrogen of their own. A learned potential cooled each from a melt, at 3 K/ps from 1,900 to 700 K, at no pressure. r²SCAN relaxed the cells to zero pressure, though a cube keeps a shear stress of about 1 GPa, and aged them: it put a vacancy (neutral, and +2) or a proton at each O, or a hydride beside each metal atom, relaxed, undid that and relaxed again, and kept any form that was over 0.04 eV lower with no O–O or metal–metal bond. A wider search can still find lower ones. A sputtered or ALD film isn't made so, and its structure may differ.", "known_errors": "At 30 sites of ten such defects in three compositions, r²SCAN's search was repeated with up to twice the starts and other random shakes. Of their 55 forms, 51 kept their energy within 0.05 eV. The other four differed by 0.3 to 0.5 eV (20 to 35% of r²SCAN's mean gap), two each way, so a search can miss a lower form. The two that fell were among the five traps beside F or Cl, so the level (+1/−1) may well be too high, there by 0.15 eV. In cells four times as large, relaxed again in r²SCAN at the lower cutoff and with no new search, 55 formation energies moved by 0.13 eV, and 39 levels by 0.12 (root mean squares; both about 9% of that gap). Those of charged added O, of two holes and of two trapped electrons moved by up to 0.5. At the same structures, 16 r²SCAN levels differed in VASP by 0.04 eV, and 47 formation energies by 0.08 (root mean squares; 3 and 6% of that gap). From each method's conduction edge, 27 two-electron levels of added O, and of N, F or Cl in an O's place, lay on average 0.60 eV higher in r²SCAN than in the RPA with G₀W₀'s edge, and 0.42 higher in HSE06 (20 and 14% of G₀W₀'s gap). DD-PBE0's and HISS's differed from the RPA's by 2 and 4% of it (root mean squares).", "lab_check": "No energy or level of this defect in an amorphous film was compared with a measurement, so those and their trends with composition are unchecked. In crystals, the enthalpies of making ZnF₂ and GaF₃ from their metals' oxides and F₂, with O₂ given off, were compared with measured ones, at 298 K and with r²SCAN's harmonic modes. HSE06's were 2.5% off (0.05 eV for each F; a root mean square), within our bar of 0.2 eV, r²SCAN's and DD-PBE0's 3%, and HISS's 6%. In crystalline In₂O₃ and ZnO, r²SCAN's search found no form that traps further electrons. That agrees with measured films of In₂O₃ and (Mg,Zn)O, in which F is a shallow donor, though most of their F gives no carrier. HSE06's gap of amorphous InGaZnO₄ is 21% under measured ones, and DD-PBE0's and HISS's are 8 to 9% over.", "cell": {"atoms": "In24 Ga24 Zn24 O96", "side_Å": 12.76, "film's_density_g/cm³": 5.88}, "site": "cell 4, site 108 (GaZn3), an O that was chosen at random, apart from its cell's others", "that_O_in_the_perfect_film": {"its_metals_(and_how_many_O_each_has)": "Ga at 1.85 Å (4 O), Zn at 2.03 Å (4 O), Zn at 2.07 Å (4 O), Zn at 2.09 Å (4 O)", "Bader_charge_e": -1.3, "electron's_potential_energy_over_the_mean_at_O_eV": -0.24, "atoms_within_3.5_Å_of_it_xyz": "O 0.00 0.00 0.00; Ga -0.53 0.47 1.71; Zn -0.67 -1.79 -0.67; Zn -0.49 1.12 -1.67; Zn 1.78 -1.08 0.11; O 2.02 -0.99 -1.79; O 0.67 -2.75 0.62; O -1.32 -1.13 2.33; O -2.22 1.61 -1.05; O 1.16 2.05 -2.06; O 0.80 0.90 2.91; O -2.56 -1.65 -1.07; O -0.92 -0.29 -3.08; O -1.82 1.66 2.17; O 2.84 -0.92 1.71; Ga -3.34 0.16 -0.87; O 3.12 1.38 -0.54"}, "cell's_gap_eV": {"r²SCAN": 1.55, "HSE06": 2.65, "DD-PBE0": 3.59, "HISS": 3.59, "HSE06, relaxed": 2.69}, "calculated_static_permittivity_in_the_correction": 12.8, "charges": [{"charge": "+1", "starting_structures": "24", "it_is": "a fluoride ion", "its_anions": [{"atom": "F", "its_metals_(and_how_many_O_each_has)": "Ga at 1.86 Å (3 O), Zn at 2.08 Å (3 O)", "Bader_charge_e": -0.78}], "from_the_chosen_site_Å": 0.16, "film's_change": {"furthest_move": "Zn by 0.99 Å", "move_over_0.5_Å": "2 Zn", "bonds_made": "2 Zn–O"}, "atoms_within_3.5_Å_xyz": "F 0.00 0.00 0.00; Ga -0.43 0.42 1.76; Zn -0.45 -1.86 -0.81; O -1.18 -1.21 2.24; Zn 2.40 -1.61 -0.02; O -2.08 1.63 -1.26; O 0.82 -2.81 0.47; O 2.07 -1.12 -1.84; Zn -0.65 1.65 -2.51; O 0.96 0.84 2.85; O -2.36 -1.69 -1.15; O -1.72 1.62 2.12; O 1.26 1.97 -2.16; Ga -3.09 0.12 -0.99; O -0.89 -0.21 -3.33", "its_own_atoms'_wavenumbers_cm⁻¹": [442, 262, 164], "formation_energy_eV": {"r²SCAN": -0.97, "HSE06": -0.76, "DD-PBE0": -0.36, "HISS": -0.29, "HSE06, relaxed": -0.73}, "of_which_the_images'_correction_in_r²SCAN_eV": 0.11, "to_add_for_a_free_energy_eV": {"against": "1 bar of F₂ and 0.2 bar of O₂", "100 °C": -0.07}}, {"charge": "−1", "starting_structures": "44, of which 31 shared their charge with a band, or had no bond to hold it", "it_is": "a fluoride ion, with two electrons trapped near it", "its_anions": [{"atom": "F", "its_metals_(and_how_many_O_each_has)": "Zn at 1.93 Å (3 O), Ga at 2.09 Å (4 O)", "Bader_charge_e": -0.81}], "trapped_electrons": {"of_the_highest_filled_level": "In with 3 O has 20% (and gains 0.62 e), Ga with 3 O has 17% (and gains 0.48 e)", "closest_of_those_metals": "In–Ga at 2.61 Å, against 4.25 in the perfect film"}, "from_the_chosen_site_Å": 0.98, "film's_change": {"furthest_move": "In by 1.67 Å", "move_over_0.5_Å": "1 In, 3 Zn and 1 O", "bonds_broken": "2 In–O and 1 Zn–O", "bonds_made": "3 Zn–O"}, "atoms_within_3.5_Å_xyz": "F 0.00 0.00 0.00; Zn 0.26 -1.86 -0.44; Ga -1.98 0.29 -0.60; Ga 0.63 0.70 2.21; O -1.62 -1.68 -0.96; O -1.30 1.95 -1.07; In 2.06 1.93 0.42; O -0.19 -0.93 2.70; O -2.82 0.16 0.99; Zn 0.10 1.87 -2.35; O -0.14 -0.01 -3.08; Zn -2.05 -1.21 2.14; O 1.64 -2.64 0.84; O -0.81 1.79 2.56; O 2.01 1.95 -1.72; O 2.88 -1.00 -1.46", "its_own_atoms'_wavenumbers_cm⁻¹": [405, 278, 148], "trapped_electrons'_Kohn–Sham_level_from_the_conduction_edge_eV": {"r²SCAN": -0.57, "HSE06": -1.21, "DD-PBE0": -2.07, "HISS": -1.8, "HSE06, relaxed": -1.26}, "formation_energy_eV": {"r²SCAN": 1.11, "HSE06": 0.88, "DD-PBE0": 0.5, "HISS": 0.65, "HSE06, relaxed": 0.86}, "of_which_the_images'_correction_in_r²SCAN_eV": 0.08, "to_add_for_a_free_energy_eV": {"against": "1 bar of F₂ and 0.2 bar of O₂", "100 °C": -0.07}}], "between_the_charges'_forms_in_r²SCAN_Å": {"+1 and −1": 0.9}, "levels_from_the_conduction_edge_eV": {"(+1/−1)": {"r²SCAN": 1.04, "HSE06": 0.82, "DD-PBE0": 0.43, "HISS": 0.47, "HSE06, relaxed": 0.8}}, "stablest_of_these_charges_at_the_conduction_edge,_before_any_hop": {"r²SCAN": "+1", "HSE06": "+1", "DD-PBE0": "+1", "HISS": "+1", "HSE06, relaxed": "+1"}, "those_methods_agree_on_it": true, "formation_energy_of_this_site's_bare_vacancy,_before_any_settling_elsewhere,_by_charge_eV": {"+2": {"r²SCAN": 3.41, "HSE06": 3.59, "DD-PBE0": 4.44, "HISS": 4.78, "HSE06, relaxed": 3.64}, "0": {"r²SCAN": 4.1, "HSE06": 3.97, "DD-PBE0": 4.05, "HISS": 4.5, "HSE06, relaxed": 3.96}}, "energy_of_filling_it_from_½F₂,_with_electrons_at_the_conduction_edge_eV": {"from charge 0 to +1": {"r²SCAN": -5.06, "HSE06": -4.73, "DD-PBE0": -4.4, "HISS": -4.8, "HSE06, relaxed": -4.69}, "from charge +2 to +1": {"r²SCAN": -4.38, "HSE06": -4.35, "DD-PBE0": -4.79, "HISS": -5.07, "HSE06, relaxed": -4.37}}, "if_it_parts_into_that_vacancy_and_a_distant_ion": {"added_ions_compared_in_this_cell": 2, "formation_energy_of_the_lowest_at_−1_eV": {"r²SCAN": -3.02, "HSE06": -3.0, "DD-PBE0": -3.45, "HISS": -3.71, "HSE06, relaxed": -3.02}, "its_sum_with_the_neutral_vacancy's_eV": {"r²SCAN": 1.07, "HSE06": 0.98, "DD-PBE0": 0.6, "HISS": 0.79, "HSE06, relaxed": 0.94}, "that_sum_over_the_searched_form_at_−1_eV": {"r²SCAN": -0.04, "HSE06": 0.09, "DD-PBE0": 0.1, "HISS": 0.14, "HSE06, relaxed": 0.07}, "level_(+1/−1)_with_that_sum,_from_the_conduction_edge_eV": {"r²SCAN": 1.02, "HSE06": 0.87, "DD-PBE0": 0.48, "HISS": 0.54, "HSE06, relaxed": 0.83}}, "notes": ["In r²SCAN, HSE06, DD-PBE0, HISS and relaxed HSE06 it's a shallow donor here, unless the ion can leave its site behind, and this form at −1 is at most metastable."], "note_on_the_runs": "A run of rough relaxations has up to four, with the time of all and the steps of the longest.", "run_times": ["rough r²SCAN relaxations of a search, in our DFT code, 35 runs (168 atoms): 70 to 2,814 s each on 4 vCPUs (AMD EPYC, Intel Xeon).", "relaxations with a learned potential, and not DFT (168 atoms): 7 s on one shared H100.", "r²SCAN relaxation and single point, in our DFT code, 3 runs (168 atoms): 175 to 226 s each on 8 vCPUs (AMD EPYC).", "single points in HSE06, DD-PBE0, HISS, with the search for lower states, in our DFT code, 2 runs (168 atoms): 42 to 43 s each on one H100.", "HSE06 relaxation and single point, in our DFT code, 2 runs (168 atoms): 28 to 32 s each on one H100.", "r²SCAN force constants by finite differences, in our DFT code, 3 runs (168 atoms): 234 to 667 s each on 8 vCPUs (AMD EPYC, Intel Xeon).", "the molecule F₂ in each method, with its modes, in our DFT code (2 atoms): 213 s on 8 vCPUs (Intel Xeon).", "the molecule O₂ in each method, in our DFT code (2 atoms): 256 s on 8 vCPUs (AMD EPYC).", "rough r²SCAN relaxations of a search, in our DFT code (168 atoms): 49 s on 8 vCPUs (AMD EPYC).", "single points in HSE06, DD-PBE0, HISS, with the search for lower states, in our DFT code (168 atoms): 43 s on one H200.", "HSE06 relaxation and single point, in our DFT code (168 atoms): 19 s on one H200.", "single points in r²SCAN, HSE06, DD-PBE0, HISS, with the search for lower states, in our DFT code (168 atoms): 173 s on one H200.", "single points in HSE06, with the search for lower states, in our DFT code (168 atoms): 38 s on one H200."]}